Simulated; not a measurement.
{"formula": "Ag2BeSiS4", "space_group": "I-4", "property": "band gap", "method": {"name": "HSE06, without phonons or spin–orbit coupling, but for the values that name the coupling", "program": "dft", "known_error": "In our tests on 80 compounds of Cu or Ag, HSE06 missed the measured gap by 0.35 eV on average, and was usually too narrow."}, "notes": ["HSE06's band edges were sought on its k-mesh, at points where the ground state's bands lie at or near their edges, and where its own levels pointed to a narrower gap. So a place that symmetry doesn't fix is usually taken from those bands, and is only rough.", "Coordinates of k are in the reciprocal axes of the conventional cell."], "structure": {"cell": {"a": 5.63, "c": 9.645}, "sites": [["Ag", "2a", 0, 0, 0], ["Ag", "2c", 0, 0.5, 0.25], ["Be", "2b", 0, 0, 0.5], ["Si", "2d", 0, 0.5, 0.75], ["S", "8g", 0.1858, 0.25, 0.6232]], "relaxed_in": "r²SCAN", "starting_structure": "a calculated one from the Alexandria database"}, "values": {"band_gap_eV": 3.39, "gap_type": "indirect", "valence_top_at": "near k = (0.62, 0.03, 0)", "conduction_bottom_at": "Γ", "least_direct_gap_eV": 3.52, "least_direct_gap_at": "Γ", "band_gap_with_spin_orbit_eV": 3.37}, "ground_state": {"method": "r²SCAN", "program": "dft", "energy_above_hull_meV_per_atom": 0, "band_gap_eV": 2.7, "magnetic_order": "none"}, "notes_on_the_results": {"notes": ["The gap with spin–orbit coupling is HSE06's, less the 0.02 eV that the coupling takes from the gap in r²SCAN on this structure."]}, "run_times": {"this_property": ["HSE06 single point with band energies (8 atoms, 4×4×4 k-mesh, bands at 1 k-point): 15 s on 16 vCPUs (Intel Xeon).", "r²SCAN+SOC single point with band energies (8 atoms, 4×4×4 k-mesh, with a search for the band edges): 28 s on 16 vCPUs (AMD EPYC).", "Together these used 11 vCPU-minutes.", "Of these, the runs added for a study of the band edges with spin–orbit coupling used 7.5 vCPU-minutes."]}}